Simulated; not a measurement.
{"film": "amorphous In–Ga–Zn oxide (In:Ga:Zn = 3:1:1)", "defect": "an oxygen vacancy", "method": "Plane-wave PAW DFT in VASP 6.6.1, with the potentials In_d, Ga_d_GW, Zn, O and H, at 450 eV, in a periodic amorphous cell of about 72 metal atoms, made self-consistent at the one k-point (¼, ¼, ¼). Each run begins with a rough one in PBEsol, which in a charged cell gives a BRMIX warning, as it starts from neutral atoms. Every run is a single point at a structure that r²SCAN relaxed in our DFT code, in a cell that a learned potential had quenched. A defect's structure is a minimum from a search about one site. It needn't be the lowest there, nor its charge the stable one. The cell has one defect for about 100 O, and a uniform background cancels any charge. Its O are matched to the perfect film's by the least movement, which also names any vacant site, and a distance from the defect is from the nearest of that site and its H. The O K edge is the absorption of X-rays by one O's 1s electron, in the dipole approximation, as the mean of three polarisations. The cell is made self-consistent, without spin, with a whole 1s electron or half of one taken from that O and from the cell, in the meta-GGA r²SCAN or LAK. With that density held, the empty levels are found at four special k-points. A line's energy is its level, plus the cost in total energy of the whole hole in the same functional, plus one constant for each method, which puts crystalline ZnO's highest peak at 537.6 eV, the median of seven published spectra, which span 1.1 eV. Lines are Gaussians, 1 eV wide at half height, and there are no vibrations or excitations of a second electron. Everything is for 528 to 548 eV. The edge is where the cross-section first reaches 0.25 Mb, the mean energy is weighted by it, and a peak is a maximum that stands out by 3% of the highest. An initial-state shift is the depth of r²SCAN's 1s level with no hole, less the mean in the perfect cell. For that, the levels of the half of the atoms that lie furthest from the defect are aligned with the perfect cell's. The O is the hydroxyl's, or at a vacancy the one within 4 Å whose level the vacancy changes most, up or down. It's compared with the O at the same site of the perfect film. A film's spectrum would be the mean over all its O. In, Ga and Zn count as bonded to O within 2.65, 2.35 and 2.5 Å, and to H within 2.45, 2.2 and 2.25, and H to O within 1.3.", "film's_making": "The film is modelled by 8 cubic, periodic and stoichiometric cells of 168 atoms, with no surface and no hydrogen of their own. A learned potential cooled each from a melt, at 10 K/ps from 1,900 to 700 K, at no pressure. r²SCAN relaxed the cells to zero pressure, though a cube keeps a shear stress of about 1 GPa, and aged them: it put a vacancy (neutral, and +2) or a proton at each O, or a hydride beside each metal atom, relaxed, undid that and relaxed again, and kept any form that was over 0.04 eV lower with no O–O or metal–metal bond. A wider search can still find lower ones. A sputtered or ALD film isn't made so, and its structure may differ.", "known_errors": "At three sites in r²SCAN with a whole hole, a 3×3×3 mesh in place of the four k-points changed the cross-section by 1% on average, and moved the edge and peaks by at most 0.1 eV, though a faint peak can come or go. No larger cell was tried, and no second code has repeated a spectrum.", "lab_check": "Six measured peaks of crystalline β-Ga₂O₃, In₂O₃ and Mg(OH)₂ were compared with our nearest ones. On the scale that we had fixed beforehand, from the highest peaks of ZnO and MgO, r²SCAN's with a whole hole were 1.0 eV off on average, or 30% of the peaks' spacing, which misses our bar of 15%. That matched different peaks of MgO, so after seeing the spectra we set the scale here on ZnO alone. On it the miss is 0.5 eV (15%) with a whole hole in either functional, which is no fresh test. Half a hole does as well on the oxides, but gives no separate first peak in the hydroxide. The heights weren't checked, and we found no measured spectrum of a film like these or of a defect.", "series": "O K edges: oxygen vacancies in amorphous In–Ga–Zn oxide (In:Ga:Zn = 3:1:1)", "cell": {"name": "cell 3, site 118", "atoms_with_no_defect": "In42 Ga14 Zn14 O98", "side_Å": 13.0, "film's_density_g/cm³": 6.27}, "charge": "0", "metals_about_the_vacant_site_in_the_perfect_film": "In2Zn2", "atoms_within_4_Å_of_the_defect_or_described_below,_by_their_numbers_in_this_cell,_xyz_in_Å": "the vacant site: 0.00 0.00 0.00; In 41: 1.08 -0.95 -0.83; Zn 59: 1.43 0.55 1.45; In 22: -2.09 0.47 -0.30; O 156: -0.52 -2.44 0.15; Zn 65: -0.77 -1.52 1.97; O 121: 0.80 -0.67 2.79; O 114: 2.56 -1.40 0.71; O 83: 0.69 2.92 -0.44; O 147: -2.44 -0.42 1.81; O 87: -1.93 2.19 1.02; O 129: 0.07 -1.73 -2.58; O 130: -2.51 -1.09 -1.58; Ga 46: -1.32 -2.49 -1.54; O 138: 0.88 2.25 2.25; Ga 42: -0.31 3.12 1.18; O 101: 2.91 -0.34 -1.80; O 92: 3.11 1.32 0.75; Ga 43: 0.32 2.76 -2.27; O 149: 1.14 1.38 -3.13; O 80: -1.46 2.38 -2.46; Ga 45: 2.52 2.89 -0.02", "about_this_form": ["In r²SCAN this form's highest filled level lies 0.3 to 0.7 eV under the conduction edge. ", "The perfect film here is a lower form of the cell, to which the search for this defect led."], "O": "atom 121", "is": "the most changed O within 4 Å", "neighbours_(and_how_many_O_each_metal_has)": "Zn at 1.92 Å (4 O), Zn at 1.94 Å (4 O), Zn at 1.96 Å (4 O), In at 2.17 Å (6 O)", "from_the_defect_Å": 2.98, "in_the_perfect_film": "Zn at 1.92 Å (4 O), Zn at 1.97 Å (5 O), Zn at 1.98 Å (5 O), In at 2.13 Å (6 O)", "moved_from_there_Å": 0.03, "initial-state_shift_in_r²SCAN_eV": 0.21, "of_which_the_change_from_the_perfect_film_eV": 0.32, "absorption_in_the_perfect_film": {"cross-section_in_Mb_at_every_0.5_eV_from_528_eV": {"r²SCAN, whole hole": "0.00 0.00 0.00 0.00 0.00 0.01 0.03 0.07 0.15 0.28 0.42 0.55 0.75 1.01 1.28 1.35 1.09 0.83 0.73 0.66 0.67 0.68 0.69 0.69 0.61 0.51 0.47 0.45 0.40 0.36 0.35 0.35 0.37 0.37 0.35 0.35 0.34 0.32 0.31 0.31 0.34", "r²SCAN, half a hole": "0.00 0.00 0.00 0.00 0.01 0.03 0.06 0.12 0.20 0.29 0.36 0.46 0.64 0.91 1.19 1.32 1.17 1.05 0.97 0.90 0.87 0.85 0.91 0.90 0.78 0.68 0.63 0.57 0.50 0.45 0.43 0.44 0.46 0.44 0.43 0.41 0.39 0.36 0.35 0.36 0.40", "LAK, whole hole": "0.00 0.00 0.00 0.00 0.00 0.01 0.03 0.07 0.16 0.29 0.42 0.56 0.79 1.05 1.28 1.26 1.01 0.81 0.71 0.62 0.63 0.64 0.65 0.65 0.57 0.49 0.45 0.43 0.39 0.35 0.35 0.36 0.36 0.36 0.34 0.34 0.33 0.31 0.30 0.30 0.34"}, "peaks_in_eV_(and_Mb)": {"r²SCAN, whole hole": "535.3 (1.37), 539.3 (0.70)", "r²SCAN, half a hole": "535.4 (1.32), 539.2 (0.92)", "LAK, whole hole": "535.2 (1.31), 539.2 (0.66)"}, "edge_eV": {"r²SCAN, whole hole": 532.38, "r²SCAN, half a hole": 532.25, "LAK, whole hole": 532.34}, "mean_energy_eV": {"r²SCAN, whole hole": 538.61, "r²SCAN, half a hole": 538.89, "LAK, whole hole": 538.56}}, "absorption_with_the_defect": {"cross-section_in_Mb_at_every_0.5_eV_from_528_eV": {"r²SCAN, whole hole": "0.00 0.00 0.00 0.00 0.00 0.01 0.04 0.09 0.17 0.33 0.57 0.69 0.72 0.86 1.05 1.14 1.00 0.87 0.82 0.74 0.69 0.66 0.63 0.62 0.56 0.51 0.48 0.47 0.43 0.38 0.37 0.40 0.41 0.41 0.38 0.35 0.34 0.33 0.32 0.32 0.34", "r²SCAN, half a hole": "0.00 0.00 0.00 0.00 0.02 0.05 0.09 0.14 0.22 0.40 0.56 0.62 0.68 0.80 1.02 1.13 1.07 1.04 1.03 0.99 0.91 0.81 0.79 0.77 0.72 0.67 0.63 0.57 0.51 0.46 0.47 0.49 0.50 0.48 0.44 0.42 0.40 0.38 0.37 0.37 0.38", "LAK, whole hole": "0.00 0.00 0.00 0.00 0.00 0.02 0.05 0.10 0.19 0.36 0.57 0.66 0.73 0.89 1.06 1.08 0.94 0.85 0.80 0.70 0.65 0.61 0.59 0.59 0.53 0.48 0.46 0.44 0.40 0.37 0.37 0.40 0.41 0.40 0.36 0.33 0.33 0.32 0.30 0.31 0.33"}, "peaks_in_eV_(and_Mb)": {"r²SCAN, whole hole": "535.4 (1.14), 544.2 (0.41)", "r²SCAN, half a hole": "535.5 (1.13), 544.0 (0.50)", "LAK, whole hole": "535.3 (1.10), 543.8 (0.41)"}, "edge_eV": {"r²SCAN, whole hole": 532.3, "r²SCAN, half a hole": 532.1, "LAK, whole hole": 532.22}, "mean_energy_eV": {"r²SCAN, whole hole": 538.67, "r²SCAN, half a hole": 538.86, "LAK, whole hole": 538.62}}, "change_from_the_perfect_film_eV": {"edge": {"r²SCAN, whole hole": -0.08, "r²SCAN, half a hole": -0.15, "LAK, whole hole": -0.12}, "mean energy": {"r²SCAN, whole hole": 0.06, "r²SCAN, half a hole": -0.03, "LAK, whole hole": 0.06}}, "run_times": ["r²SCAN ground state, with core levels and field gradients, in VASP, 2 runs (167 to 168 atoms): 681 to 693 s each on 16 vCPUs (AMD EPYC).", "r²SCAN single point with a core hole, and its absorption at that density, in VASP, 2 runs (167 to 168 atoms): 2,048 to 2,239 s each on 16 vCPUs (AMD EPYC).", "r²SCAN single point with half a core hole, and its absorption at that density, in VASP, 2 runs (167 to 168 atoms): 2,465 to 2,734 s each on 16 vCPUs (AMD EPYC, Intel Xeon).", "LAK single point with a core hole, and its absorption at that density, in VASP, 2 runs (167 to 168 atoms): 1,770 to 3,093 s each on 16 vCPUs (AMD EPYC).", "LAK ground state, with core levels and field gradients, in VASP, 2 runs (167 to 168 atoms): 570 to 821 s each on 16 vCPUs (AMD EPYC)."]}